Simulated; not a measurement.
{"formula": "Cs4AuHCl2", "space_group": "P2/m", "property": "Mössbauer parameters", "of": {"nucleus": "197Au"}, "method": {"name": "r²SCAN+rVV10", "program": "dft", "known_error": "Those of linear gold(I) were 11 to 38% too small, and those of square-planar gold(III) up to 1.9 mm/s off, most of all where the measured one is near zero."}, "notes": ["Spin–orbit coupling is left out, which can move the gradients at and beside Au. In our tests it moved some heavy elements' by next to nothing, and Bi's in Bi₂Se₃ by over half.", "The line was fitted to shifts from −1.47 to +2.45 mm/s, so one outside that range may be further off.", "The remaining notes are on the crystal's structure and ground state.", "In our tests on compounds of Rh, Ir, Pd, Pt or Au with oxygen or a halogen, the gap in r²SCAN+rVV10 was typically 30 to 50% narrower than HSE06's, which may itself be too wide."], "values": {"sites": {"Au": {"isomer_shift_mm_per_s": null, "quadrupole_splitting_mm_per_s": 0.11, "Vzz_1e21_V_per_m2": 1.01, "asymmetry": 0.02, "Vzz_axis": "at 52° to its shortest bond (to Cs)"}}}, "structure": {"cell": {"a": 8.451, "b": 4.844, "c": 8.431, "beta": 109.24}, "sites": [["Cs", "2m", 0.2417, 0, 0.7354], ["Cs", "2n", 0.2504, 0.5, 0.2636], ["Au", "1a", 0, 0, 0], ["H", "1f", 0, 0.5, 0.5], ["Cl", "1e", 0.5, 0.5, 0], ["Cl", "1g", 0.5, 0, 0.5]], "relaxed_in": "r²SCAN+rVV10", "starting_structure": "a calculated one from the Alexandria database"}, "ground_state": {"method": "r²SCAN+rVV10", "program": "dft", "energy_above_hull_meV_per_atom": 68, "magnetic_order": "none"}, "notes_on_the_results": {"notes": ["The parameters are for atoms at rest. Velocities are for the γ ray of 77.3 keV. The splitting has the sign of eQVzz, for the ground level's tabulated quadrupole moment Q of +547 mb (Stone, IAEA, INDC(NDS)-0833, 2021).", "At Au the isomer shift comes out as +9.35 mm/s.", "By Löwdin's projections in the DFT code, Au's d orbitals hold 9.81 electrons, and dxy + dx²−y² − (dxz + dyz)/2 − dz² is 0.00, with z along the axis of Vzz. These counts move charge from anions to cations, so they compare only between sites with like neighbours, and to about 0.03 electron. A positive imbalance makes Vzz more positive, but uneven p orbitals, which aren't counted, often outweigh it.", "The isomer shift is against a source in Pt, from the density at the nucleus by a straight line that is fitted to the measured shifts of 12 sites. It misses those by nearly a fifth of their range, so the shift isn't given as a value."]}, "run_times": {"this_property": ["r²SCAN+rVV10 single point with electric field gradients (8 atoms, 120 k-points): 27 s on 4 vCPUs (Intel Xeon).", "r²SCAN+rVV10 single point (8 atoms, 120 k-points): 27 s on 4 vCPUs (Intel Xeon).", "Together these used 3.6 vCPU-minutes."]}}